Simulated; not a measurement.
{"formula": "Sr3AlSi3", "space_group": "C2/m", "property": "electric field gradients and quadrupole couplings", "method": {"name": "r²SCAN", "program": "dft", "known_error": "In our tests on 74 crystals, 83 quadrupole couplings of various elements lay typically 10% from the measured ones, and within 25% four times in five, though small ones can be far off."}, "notes": ["The gradients are for atoms at rest. Vzz is the tensor's principal value of largest size. A coupling is the size of eQVzz/h, for the isotope's tabulated quadrupole moment Q (Stone, IAEA, INDC(NDS)-0833, 2021). A site's number counts its element's sites in the structure's order."], "caution": "Some of these results are doubtful; see the notes after them.", "structure": {"cell": {"a": 11.766, "b": 4.626, "c": 14.385, "beta": 110.37}, "sites": [["Sr", "4i", 0.0198, 0, 0.3842], ["Sr", "4i", 0.1056, 0, 0.9233], ["Sr", "4i", 0.2345, 0, 0.2249], ["Al", "4i", 0.2773, 0, 0.6046], ["Si", "4i", 0.3288, 0, 0.4483], ["Si", "4i", 0.4073, 0, 0.9247], ["Si", "4i", 0.4638, 0, 0.774]], "relaxed_in": "r²SCAN", "starting_structure": "a calculated one from the Alexandria database"}, "values": {"sites": {"Sr1": {"Vzz_1e21_V_per_m2": 3.55, "asymmetry": 0.1, "isotope": "87Sr", "quadrupole_coupling_size_MHz": 26.2, "highest_NQR_line_MHz": 4.36}, "Sr2": {"Vzz_1e21_V_per_m2": 1.97, "asymmetry": 0.9, "isotope": "87Sr", "quadrupole_coupling_size_MHz": 14.6, "highest_NQR_line_MHz": 2.26}, "Sr3": {"Vzz_1e21_V_per_m2": -3.78, "asymmetry": 0.31, "isotope": "87Sr", "quadrupole_coupling_size_MHz": 27.9, "highest_NQR_line_MHz": 4.62}, "Al": {"Vzz_1e21_V_per_m2": 0.62, "asymmetry": 0.99, "isotope": "27Al", "quadrupole_coupling_size_MHz": 2.2, "highest_NQR_line_MHz": 0.583}, "Si1": {"Vzz_1e21_V_per_m2": 2.31, "asymmetry": 0.39}, "Si2": {"Vzz_1e21_V_per_m2": -3.35, "asymmetry": 0.79}, "Si3": {"Vzz_1e21_V_per_m2": -3.64, "asymmetry": 0.54}}}, "ground_state": {"method": "r²SCAN", "program": "dft", "energy_above_hull_meV_per_atom": 47, "magnetic_order": "none"}, "notes_on_the_results": {"notes": ["By Löwdin's projections, Al's p orbital along the axis of Vzz holds 0.71 electrons, and the two across it 0.69 each on average. These counts move charge from anions to cations, so they compare only between sites with like neighbours, and to about 0.03 electron. In our tests an imbalance of under 0.2 electron followed the gradient poorly.", "At Sr1, Sr2, Sr3, Si1, Si2 and Si3, a coarser mesh of k-points may change the gradient by up to a quarter, or by 0.04 × 10²¹ V/m² where it is small.", "Where the asymmetry is near 1, Vzz's sign and axis say little."]}, "run_times": {"this_property": ["r²SCAN single point with electric field gradients, 2 runs (14 atoms): 10 s (288 k-points) and 18 s (576 k-points) on 16 vCPUs (AMD EPYC).", "r²SCAN single point (14 atoms, 288 k-points): 13 s on 16 vCPUs (AMD EPYC).", "Together these used 11 vCPU-minutes."]}}